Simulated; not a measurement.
{"formula": "LaTaO4", "space_group": "I4_1/a", "property": "refractive index and optical absorption", "method": {"name": "r²SCAN by independent particles, moved to HSE06's gap, without excitons, local fields, phonons or spin–orbit coupling", "program": "dft", "known_error": "In our tests on 54 crystals with direct gaps over 1.2 eV, it missed the refractive index measured below the gap by 3% on average, while Abbe numbers were about a quarter too high, and absorption near the edge was often only half the measured."}, "notes": ["r²SCAN misplaces the f levels of La, so the transitions from or to them are unreliable.", "The onsets share the error of HSE06's gap. In our tests on 35 oxides of early transition metals to which it gave over 4 eV, HSE06's gap was always wider than the measured one, mostly an edge of absorption, by 1.0 eV on average.", "Coordinates of k are in the reciprocal axes of the conventional cell.", "The remaining notes are on the crystal's structure and ground state.", "In a wide-gap oxide of Ti, V, Nb, Ta, Mo or W, the gap in r²SCAN is typically 0 to 15% below the measured edge of absorption, by our tests."], "structure": {"origin_choice": 2, "cell": {"a": 5.408, "c": 11.606}, "sites": [["La", "4a", 0, 0.25, 0.125], ["Ta", "4b", 0, 0.25, 0.625], ["O", "16f", 0.1621, 0.0079, 0.7116]], "relaxed_in": "r²SCAN", "starting_structure": "a calculated one from the Alexandria database"}, "values": {"refractive_index_at_long_wavelengths": 2.0, "electronic_permittivity": 3.98, "refractive_index_at_589_nm": 2.03, "refractive_index_at_589_nm_by_polarisation": {"across c": 2.04, "along c": 2.0}, "birefringence_at_long_wavelengths": 0.04, "birefringence_at_589_nm": 0.043, "abbe_number": 45, "onset_of_direct_absorption_at_1_per_μm_eV": 6.53, "onset_above_band_gap_eV": 0.15, "onset_of_direct_absorption_at_10_per_μm_eV": 6.63, "direct_absorption_at_589_nm_per_μm": 0, "efficiency_of_an_ideal_solar_cell_0.5_μm_thick_by_direct_absorption_percent": 0.0}, "measured": ["Measured on LaTaO4 (monoclinic P21/c): electronic permittivity 4.63 (ceramic, 300 K, infrared reflectivity fit)."], "ground_state": {"method": "r²SCAN", "program": "dft", "energy_above_hull_meV_per_atom": 13, "magnetic_order": "none"}, "notes_on_the_results": {"notes": ["Every transition is moved up by 1.19 eV, which makes the least direct gap 6.53 eV, as in HSE06. The band gap in HSE06 is 6.38 eV, and without phonons nothing is absorbed between the two.", "The transition across r²SCAN's least direct gap, at a point near k = (0.29, 0.48, 0), is weak: its Kane energy 2|p|²/m is 0.46 eV, as a mean over polarisations (0.69 across c and 0.00 along c). The first transition at that point whose mean Kane energy is 1 eV or more lies 0.40 eV higher.", "Some polarisation reaches 1 per μm at 6.53 eV, and at 6.63 eV all of them do, a spread of 0.10 eV. By axis, it is first reached at 6.53 eV across c and 6.63 eV along c.", "Up to 14 eV, the mean ε₂, smoothed by 0.1 eV, has peaks of 6.3 at 7.4 eV and 7.1 at 10.8 eV.", "The remaining notes are on the crystal's structure and ground state.", "The crystal lies 13 meV per atom above another structure of this formula, a measured one (COD 1528966) in space group P2_1/c."]}, "run_times": {"this_property": ["HSE06 single point with band energies (12 atoms, 32 k-points, bands at 7 k-points): 14 s on 16 vCPUs (AMD EPYC).", "r²SCAN single point with independent-particle optics (12 atoms, 5×5×5 k-mesh, 119 bands, k·p interpolation between the k-points): 49 s on 4 vCPUs (AMD EPYC).", "r²SCAN single point with independent-particle optics (12 atoms, 5×5×5 k-mesh, 1 k-point for the optics, 58 empty bands): 12 s on 4 vCPUs (AMD EPYC).", "Together these used 7.8 vCPU-minutes."]}}